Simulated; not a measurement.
{"formula": "ZnSb4(NH3)6S7", "space_group": "P-1", "property": "band gap", "method": {"name": "HSE06, without phonons or spin–orbit coupling, but for the values that name the coupling", "program": "dft", "known_error": "In our tests on 150 semiconductors to which it gave 1 to 4 eV, HSE06 missed the measured gap by 0.3 eV on average, and was up to about 1 eV too narrow in ionic ones."}, "notes": ["HSE06's band edges were sought on its k-mesh, at points where the ground state's bands lie at or near their edges, and where its own levels pointed to a narrower gap. So a place that symmetry doesn't fix is usually taken from those bands, and is only rough.", "The change that spin–orbit coupling makes to the gap is from HSE06 made self-consistent with it.", "Coordinates of k are in the reciprocal axes of the conventional cell."], "structure": {"cell": {"a": 7.16, "b": 11.677, "c": 12.421, "alpha": 104.56, "beta": 89.63, "gamma": 99.84}, "sites": [["Zn", "2i", 0.17, 0.2453, 0.3397], ["Sb", "2i", 0.1864, 0.216, 0.815], ["Sb", "2i", 0.2626, 0.5238, 1.0025], ["Sb", "2i", 0.2839, 0.7016, 0.2865], ["Sb", "2i", 0.3772, 0.8851, 0.0635], ["N", "2i", -0.0069, 0.3736, 0.3124], ["N", "2i", 0.0883, 0.8644, 0.6249], ["N", "2i", 0.1366, 0.1481, 0.1628], ["N", "2i", 0.2091, 0.3485, 0.5111], ["N", "2i", 0.3493, 0.1233, 0.372], ["N", "2i", 0.4279, 0.3593, 0.3076], ["H", "2i", 0.0664, 0.1923, 0.1198], ["H", "2i", 0.0503, 0.6293, 0.7664], ["H", "2i", 0.0676, 0.9341, 0.5937], ["H", "2i", 0.0658, 0.4585, 0.3456], ["H", "2i", 0.122, 0.3109, 0.5629], ["H", "2i", 0.1245, 0.6353, 0.6418], ["H", "2i", 0.0624, 0.0629, 0.1471], ["H", "2i", 0.1611, 0.8124, 0.5666], ["H", "2i", 0.1772, 0.8998, 0.6932], ["H", "2i", 0.1849, 0.4336, 0.5203], ["H", "2i", 0.2645, 0.1451, 0.1269], ["H", "2i", 0.2768, 0.0408, 0.3744], ["H", "2i", 0.3452, 0.3562, 0.5401], ["H", "2i", 0.4167, 0.4481, 0.332], ["H", "2i", 0.4478, 0.1068, 0.3132], ["H", "2i", 0.4237, 0.1583, 0.4461], ["H", "2i", 0.4673, 0.651, 0.6424], ["H", "2i", 0.4731, 0.3427, 0.2281], ["S", "2i", 0.0336, 0.6481, 0.9799], ["S", "2i", 0.0579, 0.8429, 0.3471], ["S", "2i", 0.2806, 0.4235, 0.8005], ["S", "2i", 0.3048, 0.6394, 0.4513], ["S", "2i", 0.344, 0.9483, 0.8864], ["S", "2i", 0.4362, 0.1329, 0.6915], ["S", "2i", 0.4663, 0.2835, 0.0151]], "relaxed_in": "r²SCAN+rVV10", "starting_structure": "a calculated one from the Materials Project"}, "values": {"band_gap_eV": 2.51, "gap_type": "indirect", "valence_top_at": "near k = (0.3, 0.31, −0.12)", "conduction_bottom_at": "zone-boundary point k = (0, 0.5, −0.5)", "least_direct_gap_eV": 2.62, "least_direct_gap_at": "near k = (0.3, 0.2, 0)", "band_gap_with_spin_orbit_eV": 2.47, "least_direct_gap_with_spin_orbit_eV": 2.57}, "ground_state": {"method": "r²SCAN+rVV10", "program": "dft", "energy_above_hull_meV_per_atom": 0, "band_gap_eV": 2.04, "band_gap_with_spin_orbit_eV": 2.01, "magnetic_order": "none"}, "run_times": {"this_property": ["HSE06 single point with band energies, 2 runs (72 atoms, 6 k-points): 36 s (bands at 2 k-points) and 64 s (bands at 9 k-points) on 32 vCPUs (AMD EPYC).", "HSE06+SOC single point with band energies (72 atoms, 6 k-points, bands at 2 k-points): 4.1 min on 32 vCPUs (AMD EPYC).", "Together these used 3.1 vCPU-hours."]}}